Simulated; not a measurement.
{"formula": "MgRuTeO6", "space_group": "P4_2nm", "property": "altermagnetism and spin splitting", "method": {"name": "r²SCAN", "program": "dft", "known_error": "Its classing of a given order agreed with a second analysis for all 137 antiferromagnets in our tests, so it is as sure as the calculated order and structure."}, "notes": ["The values leave out spin–orbit coupling.", "The remaining notes are on the crystal's structure and ground state.", "The magnetic orders were compared without spin–orbit coupling, which is strong on Ru, and can change which is lowest.", "r²SCAN can choose the wrong magnetic order, or give one to a crystal that really has none."], "caution": "The crystal's structure or ground state is in some doubt; see the notes after the results.", "values": {"is_altermagnet": false, "largest_spin_moment_within_a_sphere_μB": 1.14, "best_other_order_less_best_altermagnet_meV_per_magnetic_atom": -6.0}, "structure": {"cell": {"a": 4.596, "c": 9.228}, "sites": [["Mg", "2a", 0, 0, 0], ["Ru", "2a", 0, 0, 0.3329], ["Te", "2a", 0, 0, 0.6661], ["O", "4c", 0.189, 0.189, 0.4996], ["O", "4c", 0.1971, 0.1971, 0.8248], ["O", "4c", 0.202, 0.202, 0.1661]], "relaxed_in": "r²SCAN", "starting_structure": "a calculated one from the Alexandria database"}, "ground_state": {"method": "r²SCAN", "program": "dft", "energy_above_hull_meV_per_atom": 0, "magnetic_order": "antiferromagnetic"}, "notes_on_the_results": {"notes": ["In the calculated order, spins are opposed in all of the Ru–Ru pairs at 4.60 Å and in half at 5.64 Å. The real crystal's pattern can be another.", "It isn't an altermagnet, since a translation takes one spin's atoms to the other's, which makes the two spins' bands the same at every k-point. Of the orders that were searched, the best altermagnet lies 6 meV per Ru higher. That compares the best order of each sort on the structure and k-points of the search's rougher runs, and so leaves out what each gains by relaxing.", "The remaining notes are on the crystal's structure and ground state.", "Without a U, the gap in r²SCAN of a compound with moments on an open d shell can be several times too narrow."]}}